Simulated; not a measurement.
{"formula": "Nb2CuGa", "space_group": "P4/mmm", "property": "electric field gradients and quadrupole couplings", "method": {"name": "r²SCAN", "program": "dft", "known_error": "In our tests on 74 crystals, 83 quadrupole couplings of various elements lay typically 10% from the measured ones, and within 25% four times in five, though small ones can be far off."}, "notes": ["The gradients are for atoms at rest. Vzz is the tensor's principal value of largest size. A coupling is the size of eQVzz/h, for the isotope's tabulated quadrupole moment Q (Stone, IAEA, INDC(NDS)-0833, 2021)."], "caution": "Some of these results are doubtful; see the notes after them.", "values": {"sites": {"Nb": {"Vzz_1e21_V_per_m2": 5.73, "asymmetry": 0.76, "isotope": "93Nb", "quadrupole_coupling_size_MHz": 44.4, "highest_NQR_line_MHz": 7.04}, "Cu": {"Vzz_1e21_V_per_m2": -4.07, "asymmetry": 0.0, "Vzz_axis": "along c", "isotope": "63Cu", "quadrupole_coupling_size_MHz": 21.7, "highest_NQR_line_MHz": 10.8}, "Ga": {"Vzz_1e21_V_per_m2": -5.77, "asymmetry": 0.0, "isotope": "69Ga", "quadrupole_coupling_size_MHz": 23.9, "highest_NQR_line_MHz": 11.9}}}, "structure": {"cell": {"a": 3.987, "c": 3.916}, "sites": [["Nb", "2e", 0, 0.5, 0.5], ["Cu", "1a", 0, 0, 0], ["Ga", "1c", 0.5, 0.5, 0]], "relaxed_in": "r²SCAN", "starting_structure": "a calculated one from the Alexandria database"}, "ground_state": {"method": "r²SCAN", "program": "dft", "energy_above_hull_meV_per_atom": 106, "magnetic_order": "none"}, "notes_on_the_results": {"notes": ["By Löwdin's projections, Cu's d orbitals hold 9.62 electrons, and dxy + dx²−y² − (dxz + dyz)/2 − dz² is +0.02, with z along the axis of Vzz. These counts move charge from anions to cations, so they compare only between sites with like neighbours, and to about 0.03 electron. A positive imbalance makes Vzz more positive, but uneven p orbitals, which aren't counted, often outweigh it.", "At Nb and Ga, a coarser mesh of k-points may change the gradient by up to a quarter, or by 0.04 × 10²¹ V/m² where it is small."]}, "run_times": {"this_property": ["r²SCAN single point with electric field gradients (4 atoms, 15,680 k-points): 19 s on 16 vCPUs (Intel Xeon).", "r²SCAN single point with electric field gradients (4 atoms, 6,300 k-points): 45 s on 4 vCPUs (Intel Xeon).", "r²SCAN single point (4 atoms, 3,380 k-points): 34 s on 4 vCPUs (Intel Xeon).", "Together these used 10 vCPU-minutes."]}}